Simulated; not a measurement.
{"formula": "Mo5B2P", "space_group": "I4/mcm", "property": "orbital make-up of the electronic states", "method": {"name": "r²SCAN, with Löwdin's projections of the states", "program": "our DFT code", "known_error": "In our tests on 61 crystals, our DFT code and VASP agreed within 0.05 eV on a centre and 1 point on a share nine times in ten, but another choice of orbitals often changes a share by 10 to 60% of itself, and typically moves a centre by 0.1 eV, or by 0.3 for an early metal's d and 0.7 for a metal's p."}, "notes": ["Our DFT code projects the states on free atoms' orbitals, made orthogonal by Löwdin's method, and our own script averages over energy, so counts and shares are approximate.", "A shell's centre is the mean energy of the middle 80% of its filled states, over all its element's atoms, and its marks are the means around their 10% and 90% points. Its count includes its share of the bonds, so a formally empty shell has one too.", "Energies are from the Fermi level, and states are counted down to −17 eV. A shell may have gaps between its marks, so its centre is a mean and needn't be a level. Weight in a distant band can pull a mark far out, and the centre too.", "Densities of states are of both spins, and are converged to about 5%, except beside narrow peaks and in dips. Those at the Fermi level are averaged over about 0.1 eV, so beside a steep edge they take in its tail.", "The rest of the states lies in shells that aren't named, such as most elements' outer s, or in no orbital, as between the atoms. Most metals' empty p shells aren't projected on, so their neighbours' counts and shares take in part of that weight."], "values": {"filled_shells": {"Mo 4d": {"electrons_per_atom": 5.2, "centre_eV": -3.51, "lower_mark_eV": -7.1, "upper_mark_eV": -0.7}, "B 2p": {"electrons_per_atom": 2.5, "centre_eV": -4.65, "lower_mark_eV": -7.7, "upper_mark_eV": -2.2}, "P 3p": {"electrons_per_atom": 3.4, "centre_eV": -5.86, "lower_mark_eV": -7.3, "upper_mark_eV": -3.4}}, "states_at_the_fermi_level_per_eV_per_atom": 0.61, "mean_states_per_eV_per_atom_in_ranges_from_the_fermi_level": {"−1.5 to 0 eV": 0.43, "−0.3 to 0 eV": 0.56, "0 to 0.3 eV": 0.69, "0 to 1.5 eV": 0.76}, "shares_at_the_fermi_level_percent": {"Mo 4d": 90, "B 2p": 4, "P 3p": 2, "the rest": 4}, "states_at_the_fermi_level_per_eV_per_atom_of_its_element": {"Mo 4d": 0.87, "B 2p": 0.09, "P 3p": 0.088}}, "structure": {"cell": {"a": 5.972, "c": 11.091}, "sites": [["Mo", "4c", 0, 0, 0], ["Mo", "16l", 0.1664, 0.6664, 0.14], ["B", "8h", 0.3818, 0.8818, 0], ["P", "4a", 0, 0, 0.25]], "relaxed_in": "r²SCAN", "starting_structure": "a calculated one from the Materials Cloud three-dimensional crystals database, as copied in the data set Massive Atomic Diversity"}, "ground_state": {"method": "r²SCAN", "program": "our DFT code", "energy_above_hull_meV_per_atom": 0, "magnetic_order": "none"}, "notes_on_the_results": {"notes": ["Within 1.5 eV of the Fermi level the density of states, per eV and atom and averaged over about 0.1 eV, is highest (0.94) at +1.10 eV. Within 1.5 eV of the Fermi level it is lowest (0.18) at the lower end of that range."]}, "run_times": {"this_property": ["Our DFT code, r²SCAN single point with density of states (16 atoms, 7×7×7 k-mesh, 13×13×13 k-mesh for the density of states): 22 s on 16 vCPUs (AMD EPYC)."]}}